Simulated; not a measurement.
{"formula": "Ti5CoAs2", "space_group": "I4/mcm", "property": "plasma frequency and Fermi velocity", "method": {"name": "r²SCAN", "program": "The DFT code and BoltzTraP2 26.3.1", "known_error": "In our tests on 28 metals, its plasma frequencies missed the measured ones by 13% in the median and were mostly too high, most of all in the magnets Fe and FeSn, at 1.7 and 2.6 times the measured."}, "notes": ["BoltzTraP2 interpolated the bands from 236 irreducible k-points. The sums over the Fermi surface are at 300 K, without spin–orbit coupling. The plasma frequency is Drude's, unscreened. All electrons are taken to have one mean free path λ, which isn't calculated. Correlations that make electrons heavier are left out.", "These are the figures of the magnetic order that is given, and can change much with that order.", "The remaining notes are on the crystal's structure and ground state.", "r²SCAN puts the magnetic metals Cr, Fe and Co too low in energy beside many of their compounds, so one that has been made can seem unstable, most of all where that element is among its competing phases.", "r²SCAN can give a metal moments that are too large, or that the real one lacks, and can choose the wrong order."], "structure": {"cell": {"a": 9.84, "c": 5.044}, "sites": [["Ti", "4b", 0, 0.5, 0.25], ["Ti", "16k", 0.0764, 0.2109, 0], ["Co", "4a", 0, 0, 0.25], ["As", "8h", 0.1609, 0.6609, 0]], "relaxed_in": "r²SCAN", "starting_structure": "a calculated one, made by putting other elements into a structure from the Materials Project or the Crystallography Open Database and relaxing it with the learned potential PET-OMat"}, "values": {"plasma_frequency_eV": 2.22, "rms_fermi_velocity_1e5_m_per_s": 1.79, "resistivity_times_mean_free_path_1e-16_ohm_m2": 19.1, "lowest_plasma_frequency_eV": 1.92, "highest_plasma_frequency_eV": 2.74, "resistivity_times_mean_free_path_along_best_axis_1e-16_ohm_m2": 12.7, "resistivity_times_mean_free_path_along_worst_axis_1e-16_ohm_m2": 25.6, "spin_polarisation_of_current_percent": -6}, "ground_state": {"method": "r²SCAN", "program": "dft", "energy_above_hull_meV_per_atom": 68, "magnetic_order": "ferromagnetic"}, "notes_on_the_results": {"notes": ["The plasma frequency is 1.92 eV in the ab plane and 2.74 along c, with a root mean square of 2.22.", "The resistivity times λ is 25.6 × 10⁻¹⁶ Ω m² in the ab plane and 12.7 along c, with a harmonic mean of 19.1.", "The mean plasma frequency is 1.52 eV for the majority spin and 1.62 eV for the minority spin, which add in squares. In these sums the two spins have 0.49 and 0.41 states per eV and atom, with root-mean-square velocities of 1.65 and 1.93 × 10⁵ m/s. With one relaxation time, the current's spin polarisation is 6%, in favour of the minority spin."]}, "run_times": {"this_property": ["r²SCAN single point with band energies, 5 runs (16 atoms, 384 k-points, spin-polarised): from 27 s (bands at 110 k-points) to 81 s (bands at 320 k-points) on 16 vCPUs (AMD EPYC), summing to 4.7 min.", "BoltzTraP2, band interpolation and Boltzmann transport, 3 runs (16 atoms, 21 bands): from 4 s (110 irreducible k-points) to 7 s (236 irreducible k-points) on 4 vCPUs (AMD EPYC), summing to 16 s.", "Together these used 76 vCPU-minutes."]}}